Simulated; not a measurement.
{"series": "Guests making the same hops into vacancies of amorphous NbN, in which only the guest changes", "guest": "Ru", "host": "amorphous NbN", "what": "One Ru atom on a site of Nb, hopping into a vacancy of that site's element beside it. A real glass needn't diffuse by vacancies, which can close up, above all when it's warm.", "method": "Plane-wave PAW DFT in our DFT code, in neutral cells at the host's own lattice, with a Gaussian smearing of 0.1 eV and no vibrational terms. r²SCAN relaxed the atoms to about 0.025 eV/Å, and ran climbing-image elastic bands to 0.06, at the one k-point (¼, ¼, ¼) and without the program's default test that a top has only one unstable direction. Its energies are single points with a search for lower electronic states, on a shifted 2×2×2 mesh, with a smooth cutoff centred on 510 eV, and are extrapolated to no smearing. PBEsol and RPBE have the same structures, scaled to the host's volume in that functional, with no relaxation or search of their own, so a very low barrier can come out negative. They start from r²SCAN's state, or for a foreign guest from V to Ni afresh, with a moment on it.", "search": "The learned potential PET-MAD-S 1.6 tried 24 random vacancies, each with up to three of its nearest like atoms. 23 stayed open at both ends of a hop with a barrier, and each took its easiest such hop. r²SCAN ran 12 of them for the host's own atom, and these are among those that it confirmed. So they aren't a fair sample of all its sites, and probably favour that atom over a guest. A guest starts from that atom's band. The potential also relaxed three bowed paths for it, and r²SCAN ran the lowest that went another way, if that was about as low. Other neighbours' hops, and the vacancy's way back round the guest, weren't tried.", "definitions": "The substitution energy is that of exchanging a host atom for the guest, with both elements as reservoirs. It and the binding count from any lower state to which the host relaxed once its atom was put back (host_settled_by_eV). A vacancy's formation energy is against its own element too. The binding is positive where the guest makes the vacancy cheaper to form. The barrier is the path's top over its start. The activation over the host's own atom is the guest's barrier, less that atom's on the same hop and less the binding. An element's reference is its crystal, relaxed in each functional: hexagonal close-packed Ru; body-centred cubic Nb. A rate is (kT/h) exp(−barrier/kT), with that prefactor assumed, for a guest that is already at the start. It ignores the hop back, and so is no rate of diffusion. Neighbours lie within 0.45 Å of the sum of the two covalent radii. Charges and volumes are Bader's, and are null where the program warned of unstable basins at or beside the guest, and for Be, whose charges proved erratic. Moments are Hirshfeld's, and in a host that is otherwise no magnet a small one on the cell alone may be an artefact. atoms_near lists those within 3.6 Å of the guest, by their x, y and z from it in Å. band is at the one k-point, and gives each image's distance of the guest from its start in Å, and its energy in eV. Of the other bands, an unfinished one was usually stopped as too high, so its top is no saddle, and one to no well ends under 0.05 eV below its top. band's_warnings are the program's own codes. estimated_change_at_a_relaxed_volume_eV comes from the pressures and the bulk modulus, and isn't included in any value.", "lab_check": "This sort of host hasn't been checked. In metallic glasses, changes between guests in the main method's mean activation over the host's own atom missed those in measured activation energies of diffusion by 105% of their size.", "known_errors": "Sites differ, and one guest's barriers in one host scatter by a median 60% of their mean. A missed path leaves a barrier too high. Twice as many bowed paths from another seed moved 48 barriers by a mean of 0.000 eV (0.0% of their mean size). Going from the one k-point to the mesh moved 1309 barriers of voids and vacancies by a mean of 0.05 eV (5% of their mean size), and a 3×3×3 mesh then moved 16 voids' barriers by a mean of 0.02 eV (1% of their mean size). VASP's r²SCAN, on the same structures, differed from 23 barriers by a mean of 0.005 eV (0.5% of their mean size). The test of a top's order left 13 voids' barriers unchanged, 12 of them in metallic glasses. Three more, in trial cells of nitrides, gave no comparison, as the repeat found a lower start. No larger cell was tried.", "the_host": {"cells": "3 periodic cells with no surface, chosen from four or five for a low energy and no strong Bragg peak, though so small a cell can be partly ordered or demixed. Learned potentials quenched them from the melt (NEP89, under 1 GPa, at about 100 K/ps; PET-MAD-S 1.6 at about 200 K/ps), with springs to keep hot anions from pairing. The learned PET-MAD-S 1.6 annealed each briefly and kept whichever of 500 or more local disturbances, swaps of unlike atoms among them, lowered it, and r²SCAN relaxed it to about zero stress. Such a glass can still settle further, and a deposited film can be more porous, less pure or crystalline.", "atoms_in_a_cell": {"N": 56, "Nb": 56}, "in_r²SCAN_without_spin": {"density_g_cm3": 7.47, "one_cell's_rough_bulk_modulus_GPa": 240, "states_at_the_Fermi_level_per_eV_and_atom": 0.36, "mean_Bader_charges_e": {"N": -1.64, "Nb": 1.64}}}, "over_the_hops": {"on_Nb_sites": {"substitution_energy_eV": {"count": 4, "mean": {"r²SCAN": 2.3, "PBEsol": 2.59, "RPBE": 2.21}, "r²SCAN's_range": [1.53, 3.19], "r²SCAN's_standard_error": 0.34, "methods'_agreement_beyond_0.05_eV": {"on_each_member's_sign": {"agree": 4, "disagree": 0}, "on_each_pair's_order": {"agree": 6, "disagree": 0}}}, "binding_to_the_vacancy_eV": {"count": 4, "mean": {"r²SCAN": -0.13, "PBEsol": -0.06, "RPBE": -0.07}, "r²SCAN's_range": [-0.21, 0.06], "r²SCAN's_standard_error": 0.06, "methods'_agreement_beyond_0.05_eV": {"on_each_member's_sign": {"agree": 4, "disagree": 0}, "on_each_pair's_order": {"agree": 3, "disagree": 2, "too_close_to_tell": 1}}}, "barrier_eV": {"count": 4, "mean": {"r²SCAN": 1.24, "PBEsol": 1.22, "RPBE": 1.19}, "r²SCAN's_range": [0.78, 1.78], "r²SCAN's_standard_error": 0.23, "methods'_agreement_beyond_0.05_eV": {"on_each_member's_sign": {"agree": 4, "disagree": 0}, "on_each_pair's_order": {"agree": 6, "disagree": 0}}}, "activation_over_the_host's_own_atom_eV": {"count": 4, "mean": {"r²SCAN": -0.04, "PBEsol": -0.26, "RPBE": -0.18}, "r²SCAN's_range": [-0.6, 0.66], "r²SCAN's_standard_error": 0.29, "methods'_agreement_beyond_0.05_eV": {"on_each_member's_sign": {"agree": 3, "disagree": 1}, "on_each_pair's_order": {"agree": 6, "disagree": 0}}}}}, "hops": [{"hop": 1, "cell": 1, "between_sites_of": "Nb", "doubts": ["Some of these results are doubtful; see the notes after them."], "barrier_eV": {"RPBE": 1.5}, "end_over_start_eV": {"r²SCAN": 0.1, "PBEsol": 0.15, "RPBE": 0.2}, "substitution_energy_eV": {"r²SCAN": 3.19, "PBEsol": 3.43, "RPBE": 3.14}, "binding_to_the_vacancy_eV": {"r²SCAN": 0.06, "PBEsol": 0.29, "RPBE": 0.25}, "activation_over_the_host's_own_atom_eV": {"r²SCAN": -0.6, "PBEsol": -0.92, "RPBE": -0.82}, "barrier_of_the_host's_own_atom_eV": {"r²SCAN": 2.01, "PBEsol": 2.09, "RPBE": 2.08}, "vacancy's_formation_energy_with_no_guest_eV": {"r²SCAN": 2.14, "PBEsol": 2.45, "RPBE": 1.7}, "log10_of_the_hop's_rate_per_s": {"100 °C": {"r²SCAN": -6.9, "PBEsol": -6.8, "RPBE": -7.4, "spread": 0.6}, "400 °C": {"r²SCAN": 2.2, "PBEsol": 2.2, "RPBE": 1.9, "spread": 0.3}}, "in_r²SCAN": {"with_no_vacancy": {"distance_from_the_site_Å": 0.4, "neighbours": {"N": {"count": 4, "shortest_Å": 2.03, "mean_Å": 2.15}, "Nb": {"count": 10, "shortest_Å": 2.63, "mean_Å": 3.04}}, "charge_e": 0.37, "volume_Å³": 14.3, "moment_μB": 0.0}, "at_the_start": {"neighbours": {"N": {"count": 4, "shortest_Å": 2.01, "mean_Å": 2.13}, "Nb": {"count": 9, "shortest_Å": 2.72, "mean_Å": 3.07}}, "charge_e": 0.52, "volume_Å³": 15.2, "moment_μB": 0.0, "atoms_near": "N 1.30 0.76 1.33; N -0.60 -1.18 1.64; N -0.24 1.91 -0.93; N -0.64 -0.47 -2.14; N 0.97 -2.28 -0.89; Nb -2.01 1.80 0.37; Nb -2.47 -1.13 0.64; Nb -0.36 0.76 2.71; Nb 1.21 2.78 0.50; Nb 0.05 -3.01 0.82; Nb 1.42 -1.18 -2.57; N -3.07 0.32 -0.96; Nb 1.17 1.69 -2.53; Nb -1.13 -2.51 -1.82; Nb -1.83 1.60 -2.40; N -0.48 2.75 1.98"}, "at_the_top": {"neighbours": {"N": {"count": 4, "shortest_Å": 2.08, "mean_Å": 2.18}, "Nb": {"count": 7, "shortest_Å": 2.6, "mean_Å": 3.12}}, "charge_e": 0.69, "volume_Å³": 15.5, "moment_μB": 1.1, "cell's_moment_μB": 1.2, "moment's_size_in_each_method_μB": {"r²SCAN": 1.0, "PBEsol": 0.0, "RPBE": 0.0}}, "moving_most_across_the_top": "the guest", "at_the_end": {"neighbours": {"N": {"count": 5, "shortest_Å": 2.03, "mean_Å": 2.12}, "Nb": {"count": 9, "shortest_Å": 2.9, "mean_Å": 3.06}}, "charge_e": 0.66, "volume_Å³": 14.8, "moment_μB": 0.0}, "jump_Å": 3.01, "neighbours_left_behind": 9, "other_atoms_that_moved_over_1_Å": [], "band": [[0.0, 0.0], [0.1, 0.04], [0.0, 0.0], [0.4, 0.2], [0.7, 0.39], [1.2, 1.54], [1.7, 0.89], [2.2, 0.63], [2.4, 0.48], [2.8, 0.3], [3.0, 0.19]], "moved_with_spin": false, "rise_in_the_cell's_pressure_from_start_to_top_GPa": -0.58, "estimated_change_at_a_relaxed_volume_eV": {"barrier": -0.02}}, "notes_on_the_results": {"doubts": ["The guest's searched moment is over 1 μB from its moment under the settings in which the atoms were moved."]}}, {"hop": 2, "cell": 1, "between_sites_of": "Nb", "barrier_eV": {"r²SCAN": 0.78, "PBEsol": 0.73, "RPBE": 0.7}, "end_over_start_eV": {"r²SCAN": 0.57, "PBEsol": 0.66, "RPBE": 0.58}, "substitution_energy_eV": {"r²SCAN": 2.28, "PBEsol": 2.53, "RPBE": 2.18}, "binding_to_the_vacancy_eV": {"r²SCAN": -0.17, "PBEsol": -0.15, "RPBE": -0.15}, "activation_over_the_host's_own_atom_eV": {"r²SCAN": 0.2, "PBEsol": -0.03, "RPBE": -0.06}, "barrier_of_the_host's_own_atom_eV": {"r²SCAN": 0.76, "PBEsol": 0.9, "RPBE": 0.91}, "vacancy's_formation_energy_with_no_guest_eV": {"r²SCAN": 1.62, "PBEsol": 2.1, "RPBE": 1.29}, "log10_of_the_hop's_rate_per_s": {"100 °C": {"r²SCAN": 2.3, "PBEsol": 3.1, "RPBE": 3.5, "spread": 1.2}, "400 °C": {"r²SCAN": 7.3, "PBEsol": 7.7, "RPBE": 7.9, "spread": 0.6}}, "in_r²SCAN": {"with_no_vacancy": {"distance_from_the_site_Å": 0.2, "neighbours": {"N": {"count": 4, "shortest_Å": 2.03, "mean_Å": 2.15}, "Nb": {"count": 10, "shortest_Å": 2.71, "mean_Å": 3.05}}, "charge_e": 0.33, "volume_Å³": 15.4, "moment_μB": 0.0}, "at_the_start": {"neighbours": {"N": {"count": 5, "shortest_Å": 1.98, "mean_Å": 2.17}, "Nb": {"count": 8, "shortest_Å": 2.71, "mean_Å": 2.98}}, "charge_e": 0.52, "volume_Å³": 14.9, "moment_μB": 0.0}, "at_the_top": {"neighbours": {"N": {"count": 4, "shortest_Å": 1.95, "mean_Å": 2.1}, "Nb": {"count": 6, "shortest_Å": 2.6, "mean_Å": 2.87}}, "charge_e": 0.6, "volume_Å³": 14.6, "moment_μB": 0.0, "atoms_near": "N 0.22 -1.51 1.22; N 0.34 1.72 0.99; N 0.74 -1.19 -1.66; N -1.98 -1.01 -0.43; Nb 0.60 0.12 2.53; Nb -1.91 -1.14 1.65; Nb -0.67 -2.64 -0.53; Nb -1.75 1.71 1.35; N -2.02 2.00 -0.62; N 0.72 1.78 -2.35; Nb 1.37 2.70 -0.61; N 2.86 1.15 -0.59; Nb 2.17 0.22 -2.36; N -1.30 0.40 3.22; N -1.91 0.05 -2.97; Nb -3.27 0.26 -1.41"}, "moving_most_across_the_top": "the guest", "at_the_end": {"neighbours": {"N": {"count": 5, "shortest_Å": 2.05, "mean_Å": 2.19}, "Nb": {"count": 8, "shortest_Å": 2.56, "mean_Å": 3.0}}, "charge_e": 0.64, "volume_Å³": 13.6, "moment_μB": 0.0}, "jump_Å": 2.89, "neighbours_left_behind": 8, "other_atoms_that_moved_over_1_Å": [], "band": [[0.0, 0.0], [0.4, 0.04], [0.5, 0.05], [0.9, 0.28], [1.3, 0.1], [1.5, 0.06], [1.6, 0.22], [1.9, 0.6], [2.3, 0.82], [2.9, 0.6]], "moved_with_spin": false, "rise_in_the_cell's_pressure_from_start_to_top_GPa": 0.28, "estimated_change_at_a_relaxed_volume_eV": {"barrier": 0.0}}}, {"hop": 3, "cell": 2, "between_sites_of": "Nb", "barrier_eV": {"r²SCAN": 1.78, "PBEsol": 1.67, "RPBE": 1.71}, "end_over_start_eV": {"r²SCAN": 1.49, "PBEsol": 1.36, "RPBE": 1.49}, "substitution_energy_eV": {"r²SCAN": 2.19, "PBEsol": 2.46, "RPBE": 1.99}, "binding_to_the_vacancy_eV": {"r²SCAN": -0.21, "PBEsol": -0.31, "RPBE": -0.16}, "activation_over_the_host's_own_atom_eV": {"r²SCAN": -0.44, "PBEsol": -0.6, "RPBE": -0.4}, "barrier_of_the_host's_own_atom_eV": {"r²SCAN": 2.43, "PBEsol": 2.58, "RPBE": 2.27}, "vacancy's_formation_energy_with_no_guest_eV": {"r²SCAN": 0.37, "PBEsol": 0.47, "RPBE": -0.12}, "log10_of_the_hop's_rate_per_s": {"100 °C": {"r²SCAN": -11.2, "PBEsol": -9.7, "RPBE": -10.2, "spread": 1.5}, "400 °C": {"r²SCAN": -0.2, "PBEsol": 0.6, "RPBE": 0.3, "spread": 0.8}}, "in_r²SCAN": {"with_no_vacancy": {"distance_from_the_site_Å": 0.9, "neighbours": {"N": {"count": 3, "shortest_Å": 2.06, "mean_Å": 2.11}, "Nb": {"count": 6, "shortest_Å": 2.56, "mean_Å": 2.85}}, "charge_e": 0.12, "volume_Å³": 16.5, "moment_μB": 0.0}, "at_the_start": {"neighbours": {"N": {"count": 3, "shortest_Å": 2.06, "mean_Å": 2.15}, "Nb": {"count": 5, "shortest_Å": 2.51, "mean_Å": 2.78}}, "charge_e": 0.15, "volume_Å³": 17.7, "moment_μB": 0.0, "atoms_near": "N -1.82 -0.96 -0.16; N 1.66 1.30 -0.08; N 0.86 -2.03 0.56; Nb 0.84 1.14 -2.07; Nb -0.57 -2.46 -0.84; Nb -1.86 0.22 -1.96; Nb -2.54 0.80 0.78; N -1.30 1.24 2.20; N 1.60 0.24 2.76; Nb 3.22 -0.06 -0.45; N -2.36 2.01 -1.01; N -0.28 -0.48 -3.28; N -1.01 -1.78 2.78; N 2.41 -0.31 -2.45; Nb 2.53 1.82 1.70; Nb 2.51 -1.56 2.01"}, "at_the_top": {"neighbours": {"N": {"count": 3, "shortest_Å": 2.08, "mean_Å": 2.15}, "Nb": {"count": 6, "shortest_Å": 2.63, "mean_Å": 2.98}}, "charge_e": 0.4, "volume_Å³": 18.1, "moment_μB": 1.0, "cell's_moment_μB": 1.0, "moment's_size_in_each_method_μB": {"r²SCAN": 1.0, "PBEsol": 0.0, "RPBE": 0.4}}, "moving_most_across_the_top": "the guest", "at_the_end": {"neighbours": {"N": {"count": 4, "shortest_Å": 2.08, "mean_Å": 2.17}, "Nb": {"count": 7, "shortest_Å": 2.61, "mean_Å": 3.02}}, "charge_e": 0.53, "volume_Å³": 16.4, "moment_μB": 0.0}, "jump_Å": 2.02, "neighbours_left_behind": 4, "other_atoms_that_moved_over_1_Å": [], "band": [[0.0, 0.0], [0.1, 0.44], [0.3, 0.55], [0.6, 0.7], [1.1, 1.34], [1.4, 1.86], [1.9, 1.64], [2.0, 1.52], [2.0, 1.41]], "other_bands'_tops_eV": ["1.86"], "moved_with_spin": false, "rise_in_the_cell's_pressure_from_start_to_top_GPa": -0.13, "estimated_change_at_a_relaxed_volume_eV": {"barrier": 0.0}}}, {"hop": 4, "cell": 3, "between_sites_of": "Nb", "barrier_eV": {"r²SCAN": 0.93, "PBEsol": 1.02, "RPBE": 0.84}, "end_over_start_eV": {"r²SCAN": -0.13, "PBEsol": -0.13, "RPBE": -0.1}, "binding_to_the_vacancy_eV": {"r²SCAN": -0.21, "PBEsol": -0.08, "RPBE": -0.23}, "activation_over_the_host's_own_atom_eV": {"r²SCAN": 0.66, "PBEsol": 0.53, "RPBE": 0.55}, "barrier_of_the_host's_own_atom_eV": {"r²SCAN": 0.47, "PBEsol": 0.57, "RPBE": 0.51}, "vacancy's_formation_energy_with_no_guest_eV": {"r²SCAN": 1.53, "PBEsol": 1.88, "RPBE": 1.11}, "log10_of_the_hop's_rate_per_s": {"100 °C": {"r²SCAN": 0.4, "PBEsol": -0.9, "RPBE": 1.6, "spread": 2.5}, "400 °C": {"r²SCAN": 6.2, "PBEsol": 5.5, "RPBE": 6.9, "spread": 1.4}}, "in_r²SCAN": {"with_no_vacancy": {"distance_from_the_site_Å": 0.8, "neighbours": {"N": {"count": 3, "shortest_Å": 2.04, "mean_Å": 2.13}, "Nb": {"count": 7, "shortest_Å": 2.47, "mean_Å": 2.83}}, "charge_e": -0.04, "volume_Å³": 17.1, "moment_μB": 0.0}, "at_the_start": {"neighbours": {"N": {"count": 3, "shortest_Å": 2.1, "mean_Å": 2.1}, "Nb": {"count": 6, "shortest_Å": 2.55, "mean_Å": 2.76}}, "charge_e": 0.01, "volume_Å³": 17.1, "moment_μB": 0.0, "atoms_near": "N 1.03 0.83 -1.63; N 1.62 -0.53 1.23; N -1.15 -0.84 1.55; Nb 0.04 -0.88 -2.39; Nb -1.92 -1.71 -0.31; Nb -2.27 0.88 1.19; Nb 0.52 -2.22 1.67; N -0.29 2.08 1.95; Nb -0.87 1.91 -1.96; N -1.78 2.35 -0.22; Nb 1.16 0.78 2.64; N 1.30 -2.57 -2.00; N -0.99 -3.36 0.41"}, "at_the_top": {"neighbours": {"N": {"count": 2, "shortest_Å": 2.04, "mean_Å": 2.06}, "Nb": {"count": 7, "shortest_Å": 2.35, "mean_Å": 3.06}}, "charge_e": 0.04, "volume_Å³": 19.5, "moment_μB": 0.0}, "moving_most_across_the_top": "the guest", "at_the_end": {"neighbours": {"N": {"count": 4, "shortest_Å": 2.15, "mean_Å": 2.25}, "Nb": {"count": 7, "shortest_Å": 2.57, "mean_Å": 3.02}}, "charge_e": 0.15, "volume_Å³": 17.1, "moment_μB": 0.0}, "jump_Å": 2.77, "neighbours_left_behind": 6, "other_atoms_that_moved_over_1_Å": [], "band": [[0.0, 0.0], [0.1, 0.14], [0.2, 0.39], [0.6, 0.99], [1.3, 0.61], [1.8, 0.01], [2.0, 0.03], [2.3, -0.17], [2.5, -0.34], [2.8, -0.12], [2.8, -0.22]], "band's_warnings": ["neb_end_point"], "other_bands'_tops_eV": ["1.01"], "moved_with_spin": false, "rise_in_the_cell's_pressure_from_start_to_top_GPa": 0.5, "estimated_change_at_a_relaxed_volume_eV": {"barrier": 0.0}}}], "run_times": ["r²SCAN relaxations and elastic bands in our DFT code, for a hop into a vacancy, 7 runs (111 atoms): 34 to 178 s each on one H200.", "searches for lower electronic states, and single points in r²SCAN, PBEsol and RPBE, in our DFT code, 15 runs (111 to 112 atoms): 28 to 102 s each on one H200.", "a search for paths on the learned potential PET-MAD-S 1.6, 4 runs (111 atoms): 834 to 989 s each on 4 vCPUs (AMD EPYC).", "r²SCAN relaxations in our DFT code, of a guest on the host's site, 4 runs (112 atoms): 173 to 278 s each on 8 vCPUs (AMD EPYC, Intel Xeon).", "r²SCAN relaxations and elastic bands in our DFT code, for a hop into a vacancy (111 atoms): 35 s on one H100.", "r²SCAN relaxation of an element's crystal in our DFT code, 2 runs (1 to 2 atoms): 9 to 12 s each on 8 vCPUs (AMD EPYC).", "PBEsol relaxation of an element's crystal in our DFT code, 2 runs (1 to 2 atoms): 7 to 9 s each on 8 vCPUs (AMD EPYC).", "RPBE relaxation of an element's crystal in our DFT code, 2 runs (1 to 2 atoms): 6 to 8 s each on 8 vCPUs (AMD EPYC)."]}